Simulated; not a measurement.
{"formula": "Zr2Au2Ga3", "space_group": "Cmcm", "property": "Bader charges", "method": {"name": "r²SCAN, with Bader's analysis of the density", "program": "our DFT code", "known_error": "In our tests on over 100 crystals, our DFT code's and VASP's mean charges of an element differed by 0.01 e in the median, and by about 0.3 e at most, in perchlorates, where our DFT code's match a calculation with all the electrons."}, "notes": ["Sites are numbered by element in the order of the structure's list, and are given only where an element's atoms differ by 0.05 e or more.", "A Bader charge is not an oxidation state: in a salt it's usually smaller, and in an alloy it also counts how the atoms share the space.", "Our own script averages the atoms' charges, and gives any maximum of the density on a bond between two like atoms of a non-metal or metalloid to those atoms.", "Electrons between the atoms, as in an electride, count as an atom's unless the density has a maximum there.", "The values leave out spin–orbit coupling."], "structure": {"cell": {"a": 4.408, "b": 18.898, "c": 6.121}, "sites": [["Zr", "4c", 0, 0.0266, 0.25], ["Zr", "4c", 0, 0.8578, 0.25], ["Au", "8f", 0, 0.2967, 0.0027], ["Ga", "4c", 0, 0.1777, 0.25], ["Ga", "8f", 0, 0.4347, 0.041]], "relaxed_in": "r²SCAN", "starting_structure": "a calculated one from the Alexandria database"}, "values": {"mean_charges_e": {"Zr": 1.39, "Au": -0.82, "Ga": -0.38}, "charges_of_unlike_sites_e": {"Zr1": 1.22, "Zr2": 1.55, "Ga1": 0.24, "Ga2": -0.68}, "mean_basin_volumes_Å3": {"Zr": 15.8, "Au": 21.0, "Ga": 18.0}}, "ground_state": {"method": "r²SCAN", "program": "our DFT code", "energy_above_hull_meV_per_atom": 101, "magnetic_order": "none"}, "run_times": {"this_property": ["Our DFT code, r²SCAN single point with Bader charges (14 atoms, 360 k-points): 22 s on 16 vCPUs (Intel Xeon)."]}}